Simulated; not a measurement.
{"title": "On bare CuO(111), one Cu atom takes 2 Cl and then 1 PMe₃", "sort": "ligand addition", "process": "A model of a step in thermal atomic layer etching. Materials and reagents are varied systematically, so this pair needn't be a known or workable etch.", "surface": "bare CuO(111). The reacting atom is one of the top Cu atoms, chosen for its low coordination. It starts with 3 O as neighbours.", "notation": "Each energy is that of its equation's right side less the left, so it's negative where energy is released. What isn't in square brackets is a gas. PMe₃ is trimethylphosphine.", "series": [{"series": "On oxides, a metal atom takes 2 Cl and then 1 PMe₃", "what_changes": "the surface", "here": "bare CuO(111)"}, {"series": "On bare CuO(111), one Cu atom takes 2 Cl and then 1 of a neutral base", "what_changes": "the ligand", "here": "PMe₃"}, {"series": "On bare CuO(111), one Cu atom takes 2 Cl and then one PMe₃ after another", "what_changes": "their number", "here": 1}], "method": {"slab": "The slab was cut from the crystal, at r²SCAN+rVV10's lattice, as a stoichiometric and nonpolar one whose ending the learned potential PET-MAD chose. Both its sides were relaxed in r²SCAN+rVV10 before its lowest atoms were held. Its ions start in high spin, in an antiferromagnetic order. The searches for lower electronic states keep that order, and no Hubbard U is used. For this record DFT relaxed all but the 32 held atoms of the slab's 128 (Cu₆₄O₆₄), in a periodic cell of 11.49 by 12.90 Å at 111° (1.39 nm²) that is 27.5 Å high.", "dft": "Plane-wave PAW DFT in our DFT code, with a cutoff of 570 eV (around which the plane waves fade out), a 2×2 mesh of k-points shifted from Γ by 0.5 and 0.5 of a step, Gaussian smearing of 0.02 eV and a dipole correction. Each gas is one molecule in a box, at the same cutoff. Structures were converged on r²SCAN+rVV10's own forces, to 0.03 eV/Å unless a doubt says otherwise, by our optimiser, in which a learned potential only chooses the next point. Each energy is then a single point with a search for lower electronic states, magnetic ones included. The values in HSE06-D3(BJ), rev-vdW-DF2 and RPBE are such single points on r²SCAN+rVV10's structures, and not those methods' own minima or saddles. RPBE has no dispersion term, so can put a state that dispersion binds, as it does a large adsorbed molecule, far too high.", "search": "Each changed surface was searched with the potential PET-MAD-S 1.6, learned from r²SCAN without spin, with D3(BJ) added, in 480 to 720 relaxations from random starts, short hot dynamics, ligands placed anew, hops of anions and hops of protons. The lowest forms were then annealed and ranked again by a second learned potential, for further starts. Only forms in which every ligand is whole and bonded to the reacting atom, and no other metal atom has moved by over 1.6 Å, were counted. Those counts include a deeper search, from new starts and with more moves of anions, for the surface with 2 Cl on its Cu atom and 2 H on its O atoms, the surface with 2 Cl and 1 PMe₃ on its Cu atom and 2 H on its O atoms and the surface without its Cu atom and with 2 H in its place. Some of its starts had the Cl and OH where other ligands' searches had put them. The vacancy was also searched without the limit on moves, which found nothing over 0.1 eV below the given form. More starts were then made from these states' forms and their relatives' (with other ligands, or more or fewer, on this slab or a like one), and most were first relaxed and ranked with a second learned potential. Such a start led DFT to the given form of [the surface without its Cu atom and with 2 H in its place]. This record's counts and times leave out that ranking, and the starts that weren't kept. Molecules' shapes and spins were searched with the learned potential OrbMol-v2. DFT relaxed the lowest one or few of each, and its own lowest is given. A lower form may exist.", "crystal": "The bulk crystal is CuO in the space group P2_1/c, relaxed in r²SCAN+rVV10, with a 3×6×4 mesh of k-points. It starts as an antiferromagnet, and its largest moment in μB ends at 0.7 in HSE06-D3(BJ), 0.4 in RPBE, 0.3 in rev-vdW-DF2 and 0.6 in r²SCAN+rVV10."}, "known_errors": ["This sort of step hasn't been checked against measurements on surfaces.", "A search with twice the effort and another seed led DFT to a form of one of the changed surfaces over 0.1 eV lower in 11 of 46 repeated cases (by up to 1.33 eV). Those repeats were made without any deeper search. On halides, slabs with 1.5 to 2.1 times the atoms changed 12 cases' energies by 0.076 eV on average (2.1% of their mean size), and by at most 0.22. VASP, on the same structures and where it found the same total moments, changed 26 cases' energies by 0.035 eV on average (1.3% of their mean size), and by at most 0.18. A finer k-mesh changed 24 cases' energies by 0.007 eV on average (0.2% of their mean size), and by at most 0.08.", "With two or more ligands on the atom, one search alone can miss a far lower form. ", "Molecules and crystals passed our check of the changes between like cases, against measured or tabulated enthalpies, which include the vibrations that these energies lack. r²SCAN+rVV10's mean errors, with their shares of the enthalpies' mean size, were 0.17 eV (5%) for 19 sublimations of halides, 0.10 eV (9%) for 13 gaseous dimers and adducts, 0.31 eV (33%) for 9 gas reactions that each exchange two to four F for Cl (half of it from InF₃ alone) and 0.33 eV (35%) for 4 reactions that form gaseous acetylacetonates. In the first two groups its values mostly lie above the enthalpies. On r²SCAN+rVV10's structures the four shares were 4, 8, 50 and 52% in HSE06-D3(BJ); 11, 10, 39 and 46% in rev-vdW-DF2; 43, 42, 41 and 53% in RPBE; 4, 5, 35 and 24% in ωB97M-V.", "Energies are electronic ones, extrapolated to no smearing, with no zero-point, thermal or entropy terms and no spin–orbit coupling. They hold for this slab and coverage, and the slab's size wasn't varied for this case.", "These are differences between minima. No barrier was calculated, nor any decomposition of the ligands, and each gas is the one written molecule, though some would condense or form larger ones."], "doubts": ["r²SCAN+rVV10 makes CuO's cell 10% shorter along a and 14% longer along b than measured (Crystallography Open Database, 7212242), and the slab has that lattice.", "Some of these results are doubtful; see the notes after them."], "values": [{"quantity": "energy to take up the last ligand", "definition": "[the surface with 2 Cl on its Cu atom and 2 H on its O atoms] + PMe₃ → [the surface with 2 Cl and 1 PMe₃ on its Cu atom and 2 H on its O atoms]", "eV": {"r²SCAN+rVV10": -1.04, "HSE06-D3(BJ)": -0.8, "RPBE": -0.63}}, {"quantity": "energy for the atom to leave with its ligands", "definition": "[the surface with 2 Cl and 1 PMe₃ on its Cu atom and 2 H on its O atoms] → [the surface without its Cu atom and with 2 H in its place] + CuCl₂(PMe₃)", "eV": {"r²SCAN+rVV10": 2.76, "HSE06-D3(BJ)": 2.22, "rev-vdW-DF2": 2.51}}, {"quantity": "energy of the whole removal from this site", "definition": "[the starting surface] + 2 HCl + PMe₃ → [the surface without its Cu atom and with 2 H in its place] + CuCl₂(PMe₃)", "eV": {"r²SCAN+rVV10": -2.3, "HSE06-D3(BJ)": -2.44, "rev-vdW-DF2": -1.84, "RPBE": -1.9}, "agreement": "The 3 methods with dispersion agree on the sign, and span 0.60 eV, or 26% of r²SCAN+rVV10's value. RPBE, without dispersion, has the same sign as r²SCAN+rVV10."}, {"quantity": "energy of the whole removal from the bulk crystal", "definition": "[one Cu atom's share of the bulk crystal] + 2 HCl + PMe₃ → CuCl₂(PMe₃) + H₂O", "eV": {"r²SCAN+rVV10": -1.31, "HSE06-D3(BJ)": -1.36, "rev-vdW-DF2": -1.39, "RPBE": -1.84}, "agreement": "The 3 methods with dispersion agree on the sign, and span 0.08 eV, or 6% of r²SCAN+rVV10's value. RPBE, without dispersion, has the same sign as r²SCAN+rVV10."}], "notes": ["In 1 of the slabs the program warned of a lower magnetic state than the order that is kept.", "In the search for the surface with 2 Cl on its Cu atom and 2 H on its O atoms, the learned potential met a form 0.21 eV below its own lowest, in which a ligand was no longer bonded to the reacting atom, and which DFT didn't calculate. That form was passed over, so the state may be metastable.", "In the search for the surface with 2 Cl and 1 PMe₃ on its Cu atom and 2 H on its O atoms, the learned potential met a form 1.27 eV below its own lowest, in which a ligand broke up or bonded to another atom than a metal's, and which DFT didn't calculate. That form was passed over, so the state may be metastable.", "With 2 Cl and 1 PMe₃, the Cu atom has moved 6.0 Å from its site, and is already partly removed.", "In RPBE and rev-vdW-DF2 a slab has next to no gap where r²SCAN+rVV10 gives it one, so those values are less sure.", "rev-vdW-DF2's values are less sure, since the program warned of the starting surface, the surface with 2 Cl on its Cu atom and 2 H on its O atoms, the surface with 2 Cl and 1 PMe₃ on its Cu atom and 2 H on its O atoms and the surface without its Cu atom and with 2 H in its place (changed order, unconfirmed state, lower energy magnetic state).", "In rev-vdW-DF2 the atoms' moments differ much from r²SCAN+rVV10's in the starting surface, the surface with 2 Cl on its Cu atom and 2 H on its O atoms, the surface with 2 Cl and 1 PMe₃ on its Cu atom and 2 H on its O atoms and the surface without its Cu atom and with 2 H in its place.", "RPBE's values are less sure, since the program warned of the starting surface, the surface with 2 Cl on its Cu atom and 2 H on its O atoms, the surface with 2 Cl and 1 PMe₃ on its Cu atom and 2 H on its O atoms and the surface without its Cu atom and with 2 H in its place (changed order, lower energy magnetic state, unconfirmed state).", "In RPBE the atoms' moments differ much from r²SCAN+rVV10's in the starting surface, the surface with 2 Cl on its Cu atom and 2 H on its O atoms, the surface with 2 Cl and 1 PMe₃ on its Cu atom and 2 H on its O atoms and the surface without its Cu atom and with 2 H in its place."], "states": {"about": "All of these are r²SCAN+rVV10's, unless a key names another method. An atom's number is its place in the cell, and a bonded neighbour is any atom within about 1.3 times the sum of the covalent radii. Atoms' moments are Hirshfeld's. A slab's gap and edges are those of the whole thin slab at its k-points, surface states and underside included, so they aren't the material's own. Those points omit Γ, so they can overstate even the slab's gap, and serve only to compare states. Where a molecule has no bound empty level, its LUMO is a state of its box. The dipole is the whole cell's, and is positive where its positive end is on top. Numbers differ from state to state. Positions are those of the reacting atom, its ligands and their bonded neighbours, or of the atoms around a vacancy, with the vacuum along +z.", "each": [{"state": "the starting surface", "formula": "Cu₆₄O₆₄", "bonded_neighbours_Å": {"Cu60": "O120 1.81, O112 1.90, O100 1.93"}, "bonds_that_tie_it_to_the_surface_Å": {"Cu60": [1.81, 1.9, 1.93]}, "bader_charges_e": {"Cu60": 0.99}, "moments_muB": {"cell": 0.0, "Cu60": 0.51, "sizes on the other Cu": "0.51 to 0.57"}, "gap_eV": {"r²SCAN+rVV10": 0.4, "HSE06-D3(BJ)": 2.13}, "band_edges_from_the_vacuum_eV": {"r²SCAN+rVV10": {"highest_filled": -5.41, "lowest_empty": -5.01}, "HSE06-D3(BJ)": {"highest_filled": -6.24, "lowest_empty": -4.11}}, "dipole_e_Å": 0.0, "positions_Å": "Cu60 -0.82 9.62 13.59; O100 -0.86 9.41 11.67; O112 -0.52 11.47 13.26; O120 -1.07 7.91 14.11"}, {"state": "the surface with 2 Cl on its Cu atom and 2 H on its O atoms", "formula": "Cu₆₄H₂O₆₄Cl₂", "bonded_neighbours_Å": {"Cu60": "O112 1.93, O100 1.99, O120 2.01, Cl130 2.45, Cl131 2.54", "H129": "O120 0.97", "H132": "O118 0.97"}, "bonds_that_tie_it_to_the_surface_Å": {"Cu60": [1.93, 1.99, 2.01]}, "ligands'_bonds_to_metal_atoms_Å": ["Cl: Cl130–Cu60 2.45, Cl130–Cu62 2.25", "Cl: Cl131–Cu45 2.24, Cl131–Cu60 2.54"], "rise_from_its_starting_place_Å": 0.26, "bader_charges_e": {"Cu60": 1.09, "Cl130": -0.58, "Cl131": -0.59, "sum over the ligands": -1.17}, "moments_muB": {"cell": 0.0, "Cu60": 0.58, "sizes on the other Cu": "0.20 to 0.59"}, "gap_eV": {"r²SCAN+rVV10": 0.19, "HSE06-D3(BJ)": 0.91}, "dipole_e_Å": -0.06}, {"state": "the surface with 2 Cl and 1 PMe₃ on its Cu atom and 2 H on its O atoms", "formula": "Cu₆₄PC₃H₁₁O₆₄Cl₂", "other_starts_relaxed_by_dft_lie_higher_by_eV": [0.0, 0.09, 0.11, 0.14, 0.19], "bonded_neighbours_Å": {"Cu60": "O114 2.00, P131 2.14, Cl144 2.34, Cl130 2.62", "H129": "O120 0.98", "H145": "O119 0.97"}, "bonds_that_tie_it_to_the_surface_Å": {"Cu60": [2.0]}, "ligands'_bonds_to_metal_atoms_Å": ["Cl: Cl130–Cu36 2.39, Cl130–Cu45 2.35, Cl130–Cu60 2.62", "PMe₃: P131–Cu60 2.14", "Cl: Cl144–Cu60 2.34, Cl144–Cu62 2.27"], "rise_from_its_starting_place_Å": 2.39, "bader_charges_e": {"Cu60": 0.53, "Cl130": -0.58, "P131": 1.79, "Cl144": -0.61, "sum over the ligands": -0.96}, "moments_muB": {"cell": 0.0, "Cu60": 0.01, "sizes on the other Cu": "0.08 to 0.59"}, "gap_eV": {"r²SCAN+rVV10": 0.22, "HSE06-D3(BJ)": 1.6}, "band_edges_from_the_vacuum_eV": {"r²SCAN+rVV10": {"highest_filled": -4.58, "lowest_empty": -4.37}, "HSE06-D3(BJ)": {"highest_filled": -5.47, "lowest_empty": -3.87}}, "dipole_e_Å": 0.64, "positions_Å": "Cu36 5.10 9.75 13.64; Cu45 7.75 9.65 13.69; Cu60 4.55 8.41 15.99; Cu62 2.18 9.78 13.73; O114 4.67 7.92 14.05; O119 1.77 7.87 14.18; O120 -1.07 7.82 14.13; H129 -0.99 8.59 13.53; Cl130 6.44 10.18 15.57; P131 5.38 7.04 17.41; C132 4.79 6.97 19.14; C133 7.17 7.29 17.58; C134 5.27 5.29 16.88; H135 3.73 6.71 19.15; H136 4.91 7.95 19.60; H137 5.35 6.22 19.71; H138 7.36 8.26 18.04; H139 7.63 6.50 18.18; H140 7.61 7.31 16.58; H141 5.74 5.19 15.90; H142 5.78 4.63 17.59; H143 4.23 4.98 16.79; Cl144 2.86 10.02 15.88; H145 1.74 7.97 15.14"}, {"state": "PMe₃", "formula": "PC₃H₉", "bader_charges_e": {"P1": 1.6}}, {"state": "the surface without its Cu atom and with 2 H in its place", "formula": "Cu₆₃H₂O₆₄", "other_starts_relaxed_by_dft_lie_higher_by_eV": [0.12, 0.29, 0.41], "bonded_neighbours_Å": {"H128": "O119 0.98", "H129": "O111 0.97", "O119": "H128 0.98, Cu47 1.92, Cu60 1.93", "O99": "Cu46 1.88, Cu59 1.90, Cu41 1.91", "O111": "H129 0.97, Cu46 1.97, Cu57 1.98, Cu63 1.99"}, "moments_muB": {"cell": -1.0, "sizes on the other Cu": "0.50 to 0.58"}, "gap_eV": {"r²SCAN+rVV10": 0.39, "HSE06-D3(BJ)": 2.08}, "dipole_e_Å": 0.04, "positions_Å": "O99 -0.85 9.39 11.75; O111 -0.52 11.60 13.22; O119 -1.08 7.90 14.08; H128 -1.01 8.57 13.36; H129 -0.58 10.71 13.60"}, {"state": "CuCl₂(PMe₃)", "formula": "CuPC₃H₉Cl₂", "bonded_neighbours_Å": {"Cu1": "Cl3 2.10, Cl2 2.12, P4 2.21"}, "bader_charges_e": {"Cu1": 0.74, "Cl2": -0.6, "Cl3": -0.6, "P4": 1.92}, "moments_muB": {"molecule": 1.0, "Cu1": 0.49, "P4": 0.17, "Cl3": 0.14, "Cl2": 0.13}, "homo_lumo_gap_eV": {"r²SCAN+rVV10": 1.18, "HSE06-D3(BJ)": 2.57}, "positions_Å": "Cu1 7.66 8.16 7.29; Cl2 7.91 6.06 7.36; Cl3 7.18 9.99 6.38; P4 8.31 8.65 9.35; C5 10.04 8.17 9.61; C6 7.37 7.74 10.60; C7 8.21 10.40 9.80; H8 10.14 7.11 9.38; H9 10.34 8.36 10.64; H10 10.68 8.73 8.93; H11 7.44 6.68 10.38; H12 7.76 7.95 11.60; H13 6.32 8.04 10.55; H14 8.81 10.98 9.11; H15 7.17 10.73 9.71; H16 8.56 10.55 10.82"}, {"state": "HCl", "formula": "HCl", "bonded_neighbours_Å": {"H1": "Cl2 1.28"}, "bader_charges_e": {"H1": 0.29, "Cl2": -0.29}}, {"state": "H₂O", "formula": "H₂O", "bonded_neighbours_Å": {"H1": "O2 0.96"}, "bader_charges_e": {"H1": 0.57, "O2": -1.14}}]}, "notes_on_the_results": {"doubts": ["In the surface with 2 Cl and 1 PMe₃ on its Cu atom and 2 H on its O atoms Cu60 has lost its one unpaired spin, so it has gained or lost an electron, which the equation doesn't show."]}, "run_times": ["r²SCAN+rVV10 relaxation in our DFT code, with the learned potential PET-MAD choosing the steps, 19 runs (128 to 145 atoms): 198 to 1,327 s each on 32 vCPUs (AMD EPYC, AMD EPYC 9755, Intel Xeon, Intel Xeon 6975P-C, Intel Xeon Platinum 8488C).", "r²SCAN+rVV10 single point in our DFT code, with a search for lower electronic states, 19 runs (128 to 145 atoms): 407 to 1,119 s each on 32 vCPUs (AMD EPYC, AMD EPYC 9755, Intel Xeon, Intel Xeon 6975P-C).", "search for low forms with the learned potential PET-MAD and D3(BJ), 19 runs (129 to 156 atoms): 971 to 4,401 s each on 16 vCPUs (AMD EPYC, Intel Xeon).", "search for low forms with the learned potential PET-MAD and D3(BJ) (128 atoms): 2,122 s on 32 vCPUs (AMD EPYC).", "rev-vdW-DF2 single point in our DFT code, with a search for lower electronic states, 5 runs (128 to 145 atoms): 1,757 to 5,266 s each on 32 vCPUs (AMD EPYC, AMD EPYC 9755, Intel Xeon 6975P-C).", "RPBE single point in our DFT code, with a search for lower electronic states, 5 runs (128 to 145 atoms): 2,203 to 6,934 s each on 32 vCPUs (AMD EPYC, AMD EPYC 9755, Intel Xeon).", "HSE06-D3(BJ) single point in our DFT code, with a search for lower electronic states, 5 runs (128 to 145 atoms): 46 to 93 s each on one H100.", "anneals by molecular dynamics, and relaxations with a learned potential, and not DFT, 4 runs (129 to 145 atoms): 86 to 165 s each on one shared H100.", "search for a molecule's low forms with the learned potential OrbMol-v2, 4 runs (2 to 16 atoms): 8 to 50 s each on 8 vCPUs (AMD EPYC).", "r²SCAN+rVV10 relaxation of a molecule in our DFT code, with the learned potential OrbMol-v2 choosing the steps, 4 runs (2 to 16 atoms): 13 to 183 s each on 16 vCPUs (AMD EPYC).", "r²SCAN+rVV10 single point of a molecule in our DFT code, with a search for lower electronic states, 3 runs (2 to 13 atoms): 32 to 38 s each on 8 vCPUs (AMD EPYC).", "rev-vdW-DF2 single point of a molecule in our DFT code, with a search for lower electronic states, 3 runs (2 to 13 atoms): 18 to 22 s each on 8 vCPUs (AMD EPYC).", "RPBE single point of a molecule in our DFT code, with a search for lower electronic states, 3 runs (2 to 13 atoms): 9 to 13 s each on 8 vCPUs (AMD EPYC).", "HSE06-D3(BJ) single point of a molecule in our DFT code, with a search for lower electronic states, 3 runs (2 to 13 atoms): 17 to 32 s each on 8 vCPUs (AMD EPYC).", "ωB97M-V single point of a molecule in our DFT code, with a search for lower electronic states, 3 runs (2 to 13 atoms): 60 to 83 s each on 8 vCPUs (AMD EPYC).", "r²SCAN+rVV10 single point of a molecule in our DFT code, with a search for lower electronic states (16 atoms): 71 s on 16 vCPUs (AMD EPYC).", "rev-vdW-DF2 single point of a molecule in our DFT code, with a search for lower electronic states (16 atoms): 70 s on 16 vCPUs (AMD EPYC).", "RPBE single point of a molecule in our DFT code, with a search for lower electronic states (16 atoms): 26 s on 16 vCPUs (AMD EPYC).", "HSE06-D3(BJ) single point of a molecule in our DFT code, with a search for lower electronic states (16 atoms): 12 s on one H200.", "ωB97M-V single point of a molecule in our DFT code, with a search for lower electronic states (16 atoms): 30 s on one H200.", "r²SCAN+rVV10 single point of the bulk crystal in our DFT code, with a search for lower electronic states (16 atoms): 14 s on 16 vCPUs (AMD EPYC).", "rev-vdW-DF2 single point of the bulk crystal in our DFT code, with a search for lower electronic states (16 atoms): 15 s on 16 vCPUs (AMD EPYC).", "RPBE single point of the bulk crystal in our DFT code, with a search for lower electronic states (16 atoms): 12 s on 16 vCPUs (AMD EPYC).", "HSE06-D3(BJ) single point of the bulk crystal in our DFT code, with a search for lower electronic states (16 atoms): 17 s on one H200."]}